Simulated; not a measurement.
{"formula": "AgBiS2", "space_group": "R-3m", "property": "point defect", "of": {"defect": "S vacancy"}, "method": {"name": "HSE06 supercell at one k-point, with the atoms held where r²SCAN left them after a search in PBEsol, and corrected for its size", "program": "VASP 6.6.1, with our DFT code for the band gap and the permittivities, our DFT code for the step to the valence-band top, and pydefect 0.10.1 for the correction", "known_error": "Seven anion vacancies' levels were 0.5 eV from measured ones on average. Any check of this hybrid's levels against measurement, here or in the notes, used r²SCAN's step from the supercell's highest filled level to the valence-band top. None was repeated with the hybrid's own step, which is used here. That step is calculated in our DFT code, and is taken to be the same in VASP."}, "notes": ["Charges from +2 to 0 were calculated, in a supercell of 48 atoms whose images lie 10.5 Å apart. There, at one mean-value k-point, away from Γ, VASP relaxed seven defect structures with PBEsol, and then, with r²SCAN, the best at each charge that the defect held. A relaxation stops, often at its first step in the second functional, once it is predicted to gain under 4 meV more in the first or 8 meV in the second, and that gain is counted. One that runs out of steps may have up to 50 meV left. The size correction (after Kumagai and Oba) uses a static permittivity of 34 to 116 by axis.", "The remaining notes are on the crystal's structure and ground state.", "A measured crystal that otherwise matches it is reported with a distortion to a lower symmetry, which the calculated one lacks.", "A real form can lie above another if it is made at high pressure or temperature. DFT can also misrank two forms, as r²SCAN puts rutile above anatase, and hcp Co above bcc.", "r²SCAN puts Cu's and Ag's filled d levels too high, so such a compound's gap is typically 0.6 to 1.1 eV too narrow, and can close.", "With spin–orbit coupling a gap in r²SCAN is usually too narrow, so it needn't be nearer the real one than the gap without."], "caution": "Some of these results are doubtful; see the notes after them.", "structure": {"cell": {"a": 4.027, "c": 19.014}, "sites": [["Ag", "3a", 0, 0, 0], ["Bi", "3b", 0, 0, 0.5], ["S", "6c", 0, 0, 0.2524]], "relaxed_in": "r²SCAN", "starting_structure": "a measured one from the Crystallography Open Database"}, "values": {"host_band_gap_eV": 1.11, "stable_charges": [2, 0], "further_charges_may_be_stable": true, "transition_levels": [{"charges": "+2/0", "above_valence_band_eV": 0.61, "below_conduction_band_eV": 0.49}]}, "ground_state": {"method": "r²SCAN", "program": "our DFT code", "energy_above_hull_meV_per_atom": 10, "magnetic_order": "none"}, "notes_on_the_results": {"notes": ["VASP then ran HSE06 on three of the defect's structures and on the perfect cell, with the atoms held. Those are the states that were stable in r²SCAN or might become so, and the hybrid hasn't tested any other charge. The valence-band top is the perfect cell's highest level, moved by HSE06's own step from its k-point to the true top, and the gap of 1.1 eV is HSE06's by our DFT code. These values leave out spin–orbit coupling, which narrows the ground state's gap by 0.42 eV. The step from the perfect cell's highest filled level to the valence-band top is 0.43 eV, by two HSE06 runs in our DFT code on r²SCAN's structures: the perfect supercell at its one k-point, and the crystal's own cell on a k-mesh. Having only one k-point shifts that level, usually downwards through the exact exchange, and counting the step from it cancels that error.", "As the Fermi level rises through the gap, the defect's charge goes from +2 to 0. (+2/0) lies 0.61 eV above the valence-band top and 0.49 eV below the conduction-band bottom. It takes more than one electron at once (negative U), and there the charge +1 lies 0.20 eV higher. No negative state was found to be stable in the gap.", "Counting from the valence-band top, the study from r²SCAN's energies, in the same gap, has (+2/0) at 0.55 eV.", "At a charge of +2, its 3 nearest Ag (at first 2.79 Å away) move by under 0.05 Å on average, and its 3 nearest Bi (at first 2.84 Å away) move about 0.05 Å inwards. At a charge of 0, its 3 nearest Ag (at first 2.79 Å away) move about 0.85 Å inwards, and its 3 nearest Bi (at first 2.84 Å away) move about 0.05 Å inwards.", "No run was made at a negative charge, since the search stops where PBEsol shows no level of the defect's own for more electrons, so such a state isn't ruled out.", "The study in r²SCAN has these doubts, which the hybrid hasn't tested. With the Fermi level at the conduction-band bottom, Bi on S's site and a distant vacancy of Bi together cost 0.7 eV less, so there this vacancy may turn into such a pair.", "The remaining notes are on the crystal's structure and ground state.", "The crystal's relaxation began in space group P-3m1 with 12 atoms in the primitive cell, and ended within 0.03 Å of the higher symmetry of space group R-3m.", "The crystal lies 10 meV per atom above another structure of this formula, one from our own calculations in space group P3_121."]}, "run_times": {"this_property": ["Our DFT code, r²SCAN single point (4 atoms, 108 k-points): 5 s on 4 vCPUs (AMD EPYC).", "Our DFT code, HSE06 single point with band energies (4 atoms, 196 k-points, bands at 6 k-points): 70 s on 16 vCPUs (AMD EPYC).", "Our DFT code, HSE06 single point (4 atoms, 196 k-points): 15 s on 16 vCPUs (AMD EPYC).", "Our DFT code, r²SCAN single point with band energies (4 atoms, 196 k-points, bands at 4 k-points): 6 s on 4 vCPUs (AMD EPYC).", "Our DFT code, r²SCAN DFPT Γ-point phonons, permittivity and Born charges with their ground state (4 atoms, 196 k-points, 784-point k-mesh for the density and further k-points of its own for the field's response): 71 s on 4 vCPUs (AMD EPYC).", "Our DFT code, r²SCAN DFPT Γ-point phonons with their ground state (4 atoms, 864 k-points): 16 s on 16 vCPUs (AMD EPYC).", "pydefect, finite-size charge corrections, 8 runs: 2 s each on 4 vCPUs (Intel Xeon), summing to 16 s.", "Our DFT code, HSE06 single point of the perfect supercell for the step to the valence-band top (48 atoms, 1 k-point): 28 s on 16 vCPUs (Intel Xeon).", "Our DFT code, HSE06 single point with band edges for the step to the valence-band top (4 atoms, 196 k-points): 15 s on 16 vCPUs (Intel Xeon).", "Its runs, timed or not, include those on the perfect crystal, and the semilocal search for the defect's structures."]}}